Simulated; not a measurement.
{"formula": "MnNi2Rh", "space_group": "I-4m2", "property": "plasma frequency and Fermi velocity", "method": {"name": "r²SCAN", "program": "The DFT code and BoltzTraP2 26.3.1", "known_error": "In our tests on 28 metals, its plasma frequencies missed the measured ones by 13% in the median and were mostly too high, most of all in the magnets Fe and FeSn, at 1.7 and 2.6 times the measured."}, "notes": ["BoltzTraP2 interpolated the bands from 1274 irreducible k-points. The sums over the Fermi surface are at 300 K, without spin–orbit coupling. The plasma frequency is Drude's, unscreened. All electrons are taken to have one mean free path λ, which isn't calculated. Correlations that make electrons heavier are left out.", "These are the figures of the magnetic order that is given, and can change much with that order.", "The remaining notes are on the crystal's structure and ground state.", "r²SCAN can give a metal moments that are too large, or that the real one lacks, and can choose the wrong order."], "values": {"plasma_frequency_eV": 3.5, "rms_fermi_velocity_1e5_m_per_s": 2.36, "resistivity_times_mean_free_path_1e-16_ohm_m2": 10.6, "lowest_plasma_frequency_eV": 3.26, "highest_plasma_frequency_eV": 3.61, "resistivity_times_mean_free_path_along_best_axis_1e-16_ohm_m2": 10.2, "resistivity_times_mean_free_path_along_worst_axis_1e-16_ohm_m2": 11.5}, "structure": {"cell": {"a": 3.632, "c": 7.316}, "sites": [["Mn", "2a", 0, 0, 0], ["Ni", "2b", 0, 0, 0.5], ["Ni", "2c", 0, 0.5, 0.25], ["Rh", "2d", 0, 0.5, 0.75]], "relaxed_in": "r²SCAN", "starting_structure": "a calculated one from the Alexandria database"}, "ground_state": {"method": "r²SCAN", "program": "dft", "energy_above_hull_meV_per_atom": 59, "magnetic_order": "antiferromagnetic"}, "notes_on_the_results": {"notes": ["The plasma frequency is 3.61 eV in the ab plane and 3.26 along c, with a root mean square of 3.50. On their own k-mesh, these sums have 1.02 states per eV and atom at the Fermi level.", "The resistivity times λ is 10.2 × 10⁻¹⁶ Ω m² in the ab plane and 11.5 along c, with a harmonic mean of 10.6."]}, "run_times": {"this_property": ["r²SCAN single point with band energies, 9 runs (8 atoms, 968 k-points, spin-polarised): from 22 s to 65 s (both of those: bands at 425 k-points) on 16 vCPUs, summing to 6.6 min.", "BoltzTraP2, band interpolation and Boltzmann transport, 4 runs (8 atoms, 20 bands): from 7 s (90 irreducible k-points) to 21 s (1,274 irreducible k-points) on 4 vCPUs (AMD EPYC), summing to 45 s.", "Together these used 1.8 vCPU-hours."]}}